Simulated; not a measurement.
{"subject": "A step of wet etching: the Si–O bond of Si(OH)–O at a corner of the cage Si₄O₆, whose other corners bear H, attacked in water by water, with 3 further water molecules", "context": "The cluster is a free molecule that stands for one site of SiO₂, with no lattice to hold it. The etchant is met in rinses and every aqueous bath. Clusters and etchants are crossed systematically, so this needn't be a workable etch, and one step's rate isn't a film's etch rate.", "cluster_smiles": "O[Si:1]12O[SiH]3O[SiH](O[SiH](O3)[O:2]1)O2", "etchant_smiles": "[OH2:3]", "numbered_atoms": "1 is the centre, 2 leaves it, and 3 or an atom like it attacks. Protons on N, O, S and halogens are free to move, so the names are of the starting forms.", "total_charge": 0, "method": {"search": "A learned potential (OrbMol-v2), with a correction for the solvent that we fitted to DFT, searched at random for the complexes, intermediates and saddles, with protons passing directly or by way of the other molecules. It kept only paths on which the named etchant breaks the named bond, though a water may bind the centre too, and which leave the cluster's other bonds whole. So an attack by another of the molecules, on another bond or on a capping group may be faster. Most of that search ran on a quicker network that we taught to copy the potential, which then refined the lowest. All structures are closed shells, so no path by way of radicals, or of the solid's own electrons and holes, was searched.", "structures_and_vibrations": "B3LYP-D4 in PySCF, in a C-PCM continuum of water with SMD's radii (but at least 2 Å for metals), then converged the lowest candidates, followed each saddle downhill to both its ends by relaxations in short steps, and gave the vibrations, by differences of its forces. Its basis is def2-SVP on H to F, and def2-TZVP on heavier atoms without the main groups' f functions, with diffuse functions on N, chalcogens and halogens. Every structure, vibration and energy here is from DFT or beyond. ", "energies": "Final energies are single points by PySCF, in the def2-TZVPD basis with density fitting, in SMD's continuum of water at 25 °C, with SMD18's radii for Br and I and at least 2 Å for each metal. Elements past Kr have def2's scalar-relativistic core potentials, and there is no other relativity, no spin–orbit coupling and no counterpoise correction. The second continuum is C-PCM, with 1.2 times the van der Waals radii (1.32 Å for H, and at least 2.4 Å for metals) and no surface tensions. The values in a vacuum are on the same structures. There most ions with two or more negative charges don't bind their last electrons, which only the basis holds in. CCSD(T) is a composite estimate of its basis limit in a vacuum, with ωB97M-V's solvation energy added: Hartree–Fock in quadruple zeta, MP2's correlation extrapolated from triple and quadruple zeta (both by PySCF), and Psi4's DLPNO-CCSD(T) less its local MP2 in triple zeta, with its normal cut-offs, but for a tight one on pairs and looser ones on triples. The bases are jun-cc-pV(n+d)Z for H, B to F and Al to Cl, cc-pwCVnZ for the d block, and aug-cc-pwCVnZ less its highest diffuse shell for the heavier p block, with core potentials from Cu on. The d block's outer cores and the heavier p block's d shells are correlated, and other cores are frozen. On 14 small reactions of ours, the local approximation was 0.014 eV (0.6% of their mean size) from canonical CCSD(T) on average, and at most 0.04 eV (3%), and bound every complex a little too weakly.", "charges_and_bond_orders": "Charges, Wiberg's bond orders (both in intrinsic atomic orbitals) and frontier levels are ωB97M-V's in SMD. Atoms are numbered by their lines in that point's own structure, and angles are in degrees.", "free_energies": "A free energy adds to each method's energy the zero-point and thermal terms of a rigid rotor and harmonic oscillator, with Grimme's free-rotor entropy for soft modes, at 1 mol/L. Each state is the lowest arrangement that was found for it, with no symmetry number or entropy of conformers, so values are for one bond. Changes of conformer and of hydrogen bonds, the moves of protons away from an intermediate's centre or within the reactants' and products' complexes, and a metal's uptake of water are all taken to be fast.", "barriers_and_rates": "The barrier is the largest rise in free energy along the path, from the separate reactants, their complex, or any intermediate that is reached before that rise's top. B3LYP-D4, with estimated thermal terms, judges which minima off the path are so reached. But where such a minimum seemed deep enough to raise the barrier, and its way in lay within about 30 kJ/mol of that top, ωB97M-V at 25 °C settles it for all methods. Every method's barrier is along the path that is lowest by ωB97M-V, which needn't be its own lowest. Rates are Eyring's, with no tunnelling or recrossing. The continuum is that of pure water at 25 °C at every temperature, which is a rough stand-in for a hot or concentrated bath, and its own entropy is counted in the energy. Bringing molecules together costs a gas's entropy here, so a barrier from the separate reactants probably grows too fast with temperature, by roughly 15 kJ/mol in 100 K, and these rates give no reliable activation energy."}, "known_errors": "These calculations missed their check against measurements, in every method. On 31 measured rates of molecules in water, ωB97M-V's barriers are 13 kJ/mol (17%) off on average, which is over a hundredfold in rate. It orders 49 of 53 clearly different pairs of molecules' rates rightly, but its differences are about as far off as the measured ones are large. Against 19 etch rates of Si, Ge and their compounds, each taken as one site's barrier, it's 27 kJ/mol (30%) off, and orders only 16 of 21 clear pairs rightly, so it doesn't predict selectivities. Its 22 activation energies are 30 kJ/mol (51%) too low on average. No molecule tested an oxidation, fluoride's attack on Si, or any bond of Si or Ge but Si–O, and nothing tested HfO₂, ZrO₂, a low-k film or any III–V compound but AlN. For Si–O bonds, ωB97M-V's barriers are 13 kJ/mol (19%) too high on average for four methylsiloxanes with H₃O⁺ and OH⁻, but 30 (30%) too low against six etch rates of silica. In our own tests, three new searches in place of the one, with an earlier and less thorough way of following them up, moved 102 barriers by 4 kJ/mol (6%) on average, 13 of them by over 10, and by at most 26. Converging and vibrating the structures again in a triple-zeta basis on every atom moved 21 smaller cases' barriers by 1.2 kJ/mol (1.4%) on average, and by at most 4. The forces leave out the grid's response. Adding it, on a finer grid, moved 34 structures' free energies by 0.3 kJ/mol on average (0.4% of a typical barrier), and by at most 3.", "separate_reactants": {"about": "The zero of every level is the cluster alone at 1 mol/L, and the etchant together with its waters at 13.8 mol/L, which is pure water's 55.3 shared among such clusters, each in the continuum.", "cluster": {"centre": "Si2", "centre's_charge": 1.95, "centre's_neighbours": [{"atoms": "Si2–O10", "group": "O(Si), which leaves", "length_ang": 1.654, "bond_order": 0.69, "charge": -1.02, "hydrogen_bonds_accepted": 0}, {"atoms": "Si2–O1", "group": "OH", "length_ang": 1.6, "bond_order": 0.84, "charge": -0.88, "hydrogen_bonds_accepted": 0, "angle_from_the_leaving_atom": 115}, {"atoms": "Si2–O3", "group": "O(Si)", "length_ang": 1.649, "bond_order": 0.7, "charge": -1.01, "hydrogen_bonds_accepted": 0, "angle_from_the_leaving_atom": 105}, {"atoms": "Si2–O11", "group": "O(Si)", "length_ang": 1.654, "bond_order": 0.69, "charge": -1.02, "hydrogen_bonds_accepted": 0, "angle_from_the_leaving_atom": 105}], "highest_filled_eV": -12.014, "lowest_empty_eV": 0.717}, "etchant_with_its_waters": {"molecules": "4 H₂O", "highest_filled_eV": -11.552}}, "mechanism": "associative: the centre takes a new group, and the bond breaks afterwards", "lowest_path_found": [{"point": "the reactants' complex", "molecules": "Si₄H₄O₇ + 4 H₂O", "free_energy_at_25_C_kJ_per_mol": {"ωB97M-V": 14.5, "PBE0-D3(BJ)": 9.6, "r²SCAN-D4": 8.8, "LC-ωPBE-D3(BJ)": 15.0, "ωB97M-V in C-PCM": 16.1}, "energy_without_thermal_terms_by_ωB97M-V_kJ_per_mol": -37.7, "centre": "Si2", "centre's_charge": 1.93, "centre's_neighbours": [{"atoms": "Si2–O10", "group": "O(Si), which leaves", "length_ang": 1.667, "bond_order": 0.66, "charge": -1.01, "hydrogen_bonds_accepted": 1}, {"atoms": "Si2–O1", "group": "OH", "length_ang": 1.588, "bond_order": 0.89, "charge": -0.91, "hydrogen_bonds_accepted": 0, "angle_from_the_leaving_atom": 115}, {"atoms": "Si2–O3", "group": "O(Si)", "length_ang": 1.649, "bond_order": 0.71, "charge": -1.01, "hydrogen_bonds_accepted": 0, "angle_from_the_leaving_atom": 105}, {"atoms": "Si2–O11", "group": "O(Si)", "length_ang": 1.664, "bond_order": 0.67, "charge": -1.01, "hydrogen_bonds_accepted": 1, "angle_from_the_leaving_atom": 104}]}, {"point": "saddle 1", "what": "Between the two ends of its descents, Si2–O15 forms.", "unstable_mode_per_cm": "111i", "that_mode_mostly_changes": ["Si2–O15"], "free_energy_at_25_C_kJ_per_mol": {"ωB97M-V": 36.0, "PBE0-D3(BJ)": 41.8, "r²SCAN-D4": 36.3, "LC-ωPBE-D3(BJ)": 40.6, "ωB97M-V in C-PCM": 37.0}, "energy_without_thermal_terms_by_ωB97M-V_kJ_per_mol": -17.9, "centre": "Si2", "centre's_charge": 1.89, "centre's_neighbours": [{"atoms": "Si2–O10", "group": "O(Si), which leaves", "length_ang": 1.673, "bond_order": 0.66, "charge": -1.01, "hydrogen_bonds_accepted": 1}, {"atoms": "Si2–O1", "group": "OH", "length_ang": 1.622, "bond_order": 0.81, "charge": -0.88, "hydrogen_bonds_accepted": 0, "angle_from_the_leaving_atom": 122}, {"atoms": "Si2–O3", "group": "O(Si)", "length_ang": 1.698, "bond_order": 0.63, "charge": -1.02, "hydrogen_bonds_accepted": 0, "angle_from_the_leaving_atom": 99}, {"atoms": "Si2–O11", "group": "O(Si)", "length_ang": 1.663, "bond_order": 0.67, "charge": -1.01, "hydrogen_bonds_accepted": 0, "angle_from_the_leaving_atom": 108}, {"atoms": "Si2–O15", "group": "OH₂", "length_ang": 2.321, "bond_order": 0.21, "charge": -0.75, "hydrogen_bonds_accepted": 0, "angle_from_the_leaving_atom": 83}]}, {"point": "intermediate 1", "what": "an adduct", "molecules": "Si₄H₆O₈ + 3 H₂O", "free_energy_at_25_C_kJ_per_mol": {"ωB97M-V": 26.8, "PBE0-D3(BJ)": 26.7, "r²SCAN-D4": 22.9, "LC-ωPBE-D3(BJ)": 24.5, "ωB97M-V in C-PCM": 32.6}, "energy_without_thermal_terms_by_ωB97M-V_kJ_per_mol": -28.0, "centre": "Si2", "centre's_charge": 1.87, "centre's_neighbours": [{"atoms": "Si2–O10", "group": "O(Si), which leaves", "length_ang": 1.69, "bond_order": 0.64, "charge": -1.02, "hydrogen_bonds_accepted": 0}, {"atoms": "Si2–O1", "group": "OH", "length_ang": 1.653, "bond_order": 0.77, "charge": -0.89, "hydrogen_bonds_accepted": 0, "angle_from_the_leaving_atom": 129}, {"atoms": "Si2–O3", "group": "O(Si)", "length_ang": 1.767, "bond_order": 0.56, "charge": -1.03, "hydrogen_bonds_accepted": 0, "angle_from_the_leaving_atom": 94}, {"atoms": "Si2–O11", "group": "O(Si)", "length_ang": 1.704, "bond_order": 0.61, "charge": -1.01, "hydrogen_bonds_accepted": 1, "angle_from_the_leaving_atom": 108}, {"atoms": "Si2–O12", "group": "OH₂", "length_ang": 1.868, "bond_order": 0.42, "charge": -0.71, "hydrogen_bonds_accepted": 0, "angle_from_the_leaving_atom": 86}]}, {"point": "saddle 2", "what": "Between the two ends of its descents, H20 moves from O12 to O13.", "unstable_mode_per_cm": "418i", "that_mode_mostly_changes": ["O12–H20", "O13–H20"], "free_energy_at_25_C_kJ_per_mol": {"ωB97M-V": 41.2, "PBE0-D3(BJ)": 34.9, "r²SCAN-D4": 28.2, "LC-ωPBE-D3(BJ)": 37.6, "ωB97M-V in C-PCM": 47.3}, "energy_without_thermal_terms_by_ωB97M-V_kJ_per_mol": -11.6, "note": "By ωB97M-V, with the thermal terms, it lies under a neighbouring minimum, and so is no barrier from that side.", "centre": "Si2", "centre's_charge": 1.86, "centre's_neighbours": [{"atoms": "Si2–O10", "group": "O(Si), which leaves", "length_ang": 1.787, "bond_order": 0.54, "charge": -1.03, "hydrogen_bonds_accepted": 0}, {"atoms": "Si2–O1", "group": "OH", "length_ang": 1.673, "bond_order": 0.72, "charge": -0.86, "hydrogen_bonds_accepted": 1, "angle_from_the_leaving_atom": 89}, {"atoms": "Si2–O3", "group": "O(Si)", "length_ang": 1.701, "bond_order": 0.64, "charge": -1.02, "hydrogen_bonds_accepted": 0, "angle_from_the_leaving_atom": 92}, {"atoms": "Si2–O11", "group": "O(Si)", "length_ang": 1.713, "bond_order": 0.6, "charge": -1.01, "hydrogen_bonds_accepted": 1, "angle_from_the_leaving_atom": 93}, {"atoms": "Si2–O12", "group": "OH", "length_ang": 1.797, "bond_order": 0.51, "charge": -0.79, "hydrogen_bonds_accepted": 1, "angle_from_the_leaving_atom": 173}], "other_changing_bonds": [{"atoms": "O12–H20", "length_ang": 1.262, "bond_order": 0.37}, {"atoms": "O13–H20", "length_ang": 1.162, "bond_order": 0.47}]}, {"point": "intermediate 2", "what": "an adduct", "molecules": "Si₄H₅O₈⁻ + H₃O⁺ + 2 H₂O", "free_energy_at_25_C_kJ_per_mol": {"ωB97M-V": 47.2, "PBE0-D3(BJ)": 40.8, "r²SCAN-D4": 34.3, "LC-ωPBE-D3(BJ)": 44.0, "ωB97M-V in C-PCM": 54.6}, "energy_without_thermal_terms_by_ωB97M-V_kJ_per_mol": -10.6, "centre": "Si2", "centre's_charge": 1.86, "centre's_neighbours": [{"atoms": "Si2–O10", "group": "O(Si), which leaves", "length_ang": 1.799, "bond_order": 0.53, "charge": -1.03, "hydrogen_bonds_accepted": 0}, {"atoms": "Si2–O1", "group": "OH", "length_ang": 1.772, "bond_order": 0.54, "charge": -0.83, "hydrogen_bonds_accepted": 1, "angle_from_the_leaving_atom": 173}, {"atoms": "Si2–O3", "group": "O(Si)", "length_ang": 1.706, "bond_order": 0.63, "charge": -1.02, "hydrogen_bonds_accepted": 0, "angle_from_the_leaving_atom": 92}, {"atoms": "Si2–O11", "group": "O(Si)", "length_ang": 1.718, "bond_order": 0.6, "charge": -1.01, "hydrogen_bonds_accepted": 1, "angle_from_the_leaving_atom": 93}, {"atoms": "Si2–O15", "group": "OH", "length_ang": 1.678, "bond_order": 0.71, "charge": -0.86, "hydrogen_bonds_accepted": 1, "angle_from_the_leaving_atom": 88}]}, {"point": "saddle 3", "what": "Between the two ends of its descents, Si2–O10 breaks and H21 moves from O12 to O10.", "unstable_mode_per_cm": "184i", "that_mode_mostly_changes": ["Si2–O10", "O10–H21"], "free_energy_at_25_C_kJ_per_mol": {"ωB97M-V": 62.5, "PBE0-D3(BJ)": 58.3, "r²SCAN-D4": 50.2, "LC-ωPBE-D3(BJ)": 61.4, "ωB97M-V in C-PCM": 72.0}, "energy_without_thermal_terms_by_ωB97M-V_kJ_per_mol": 8.1, "centre": "Si2", "centre's_charge": 1.88, "centre's_neighbours": [{"atoms": "Si2–O10", "group": "O(Si), which leaves", "length_ang": 2.118, "bond_order": 0.31, "charge": -0.99, "hydrogen_bonds_accepted": 1}, {"atoms": "Si2–O1", "group": "OH", "length_ang": 1.695, "bond_order": 0.66, "charge": -0.94, "hydrogen_bonds_accepted": 0, "angle_from_the_leaving_atom": 172}, {"atoms": "Si2–O3", "group": "O(Si)", "length_ang": 1.671, "bond_order": 0.67, "charge": -1.01, "hydrogen_bonds_accepted": 0, "angle_from_the_leaving_atom": 87}, {"atoms": "Si2–O11", "group": "O(Si)", "length_ang": 1.694, "bond_order": 0.63, "charge": -1.0, "hydrogen_bonds_accepted": 1, "angle_from_the_leaving_atom": 85}, {"atoms": "Si2–O15", "group": "OH", "length_ang": 1.661, "bond_order": 0.73, "charge": -0.86, "hydrogen_bonds_accepted": 1, "angle_from_the_leaving_atom": 80}], "other_changing_bonds": [{"atoms": "O10–H21", "length_ang": 1.401, "bond_order": 0.26}, {"atoms": "O12–H21", "length_ang": 1.081, "bond_order": 0.57}]}, {"point": "the products' complex", "molecules": "Si₄H₆O₈ + 3 H₂O", "free_energy_at_25_C_kJ_per_mol": {"ωB97M-V": -57.2, "PBE0-D3(BJ)": -64.2, "r²SCAN-D4": -67.5, "LC-ωPBE-D3(BJ)": -57.2, "ωB97M-V in C-PCM": -55.6}, "energy_without_thermal_terms_by_ωB97M-V_kJ_per_mol": -100.1, "centre": "Si2", "centre's_charge": 1.94, "centre's_neighbours": [{"atoms": "Si2–O10", "group": "OH(Si), which leaves", "length_ang": 4.695, "bond_order": 0, "charge": -0.93, "hydrogen_bonds_accepted": 0}, {"atoms": "Si2–O1", "group": "OH", "length_ang": 1.616, "bond_order": 0.8, "charge": -0.92, "hydrogen_bonds_accepted": 0}, {"atoms": "Si2–O3", "group": "O(Si)", "length_ang": 1.646, "bond_order": 0.7, "charge": -1.01, "hydrogen_bonds_accepted": 0}, {"atoms": "Si2–O11", "group": "O(Si)", "length_ang": 1.654, "bond_order": 0.68, "charge": -1.02, "hydrogen_bonds_accepted": 0}, {"atoms": "Si2–O14", "group": "OH", "length_ang": 1.621, "bond_order": 0.77, "charge": -0.9, "hydrogen_bonds_accepted": 1}]}], "barrier": {"at_25_C_kJ_per_mol": {"ωB97M-V": 62.5, "PBE0-D3(BJ)": 58.3, "r²SCAN-D4": 50.2, "LC-ωPBE-D3(BJ)": 61.4, "ωB97M-V in C-PCM": 72.0}, "range_over_the_methods_kJ_per_mol": 21.8, "that_range_as_percent_of_ωB97M-V's_barrier": 35, "by_ωB97M-V_it_runs": "from the separate reactants to saddle 3", "its_parts_by_ωB97M-V_kJ_per_mol": {"energy_in_a_vacuum": 14.9, "the_continuum": -6.8, "zero_point_energy": 6.4, "thermal_enthalpy": -2.6, "minus_T_times_entropy": 50.7}, "the_same_rise_by_the_structures'_B3LYP-D4_kJ_per_mol": 49.2}, "rates": [{"celsius": 25, "barrier_by_ωB97M-V_kJ_per_mol": 62.5, "log10_of_the_rate_per_second_in_pure_water": {"ωB97M-V": 1.8, "PBE0-D3(BJ)": 2.6, "r²SCAN-D4": 4.0, "LC-ωPBE-D3(BJ)": 2.0, "ωB97M-V in C-PCM": 0.2}}, {"celsius": 80, "barrier_by_ωB97M-V_kJ_per_mol": 72.5, "log10_of_the_rate_per_second_in_pure_water": {"ωB97M-V": 2.1, "PBE0-D3(BJ)": 2.8, "r²SCAN-D4": 4.0, "LC-ωPBE-D3(BJ)": 2.3, "ωB97M-V in C-PCM": 0.7}}, {"celsius": 160, "barrier_by_ωB97M-V_kJ_per_mol": 87.2, "log10_of_the_rate_per_second_in_pure_water": {"ωB97M-V": 2.4, "PBE0-D3(BJ)": 2.9, "r²SCAN-D4": 3.9, "LC-ωPBE-D3(BJ)": 2.6, "ωB97M-V in C-PCM": 1.3}}], "another_path": {"mechanism": "associative: the centre takes a new group, and the bond breaks afterwards", "points": ["the reactants' complex", "saddle 1", "intermediate 1", {"point": "saddle 4", "what": "Between the two ends of its descents, Si2–O10 breaks and H21 moves from O12 to O14.", "unstable_mode_per_cm": "212i", "that_mode_mostly_changes": ["Si2–O10"], "free_energy_at_25_C_kJ_per_mol": {"ωB97M-V": 67.7, "PBE0-D3(BJ)": 63.7, "r²SCAN-D4": 57.8, "LC-ωPBE-D3(BJ)": 66.8, "ωB97M-V in C-PCM": 83.6}, "energy_without_thermal_terms_by_ωB97M-V_kJ_per_mol": 15.4, "centre": "Si2", "centre's_charge": 1.89, "centre's_neighbours": [{"atoms": "Si2–O10", "group": "O(Si), which leaves", "length_ang": 2.287, "bond_order": 0.25, "charge": -1.1, "hydrogen_bonds_accepted": 0}, {"atoms": "Si2–O1", "group": "OH", "length_ang": 1.639, "bond_order": 0.78, "charge": -0.9, "hydrogen_bonds_accepted": 0, "angle_from_the_leaving_atom": 78}, {"atoms": "Si2–O3", "group": "O(Si)", "length_ang": 1.661, "bond_order": 0.67, "charge": -1.01, "hydrogen_bonds_accepted": 0, "angle_from_the_leaving_atom": 85}, {"atoms": "Si2–O11", "group": "O(Si)", "length_ang": 1.666, "bond_order": 0.67, "charge": -1.01, "hydrogen_bonds_accepted": 0, "angle_from_the_leaving_atom": 86}, {"atoms": "Si2–O12", "group": "OH", "length_ang": 1.701, "bond_order": 0.61, "charge": -0.86, "hydrogen_bonds_accepted": 1, "angle_from_the_leaving_atom": 173}], "other_changing_bonds": [{"atoms": "O12–H21", "length_ang": 1.51, "bond_order": 0.19}, {"atoms": "O14–H21", "length_ang": 1.032, "bond_order": 0.64}]}, "the products' complex"], "barrier_at_25_C_kJ_per_mol": {"ωB97M-V": 67.7, "PBE0-D3(BJ)": 63.7, "r²SCAN-D4": 57.8, "LC-ωPBE-D3(BJ)": 66.8, "ωB97M-V in C-PCM": 83.6}}, "net_reaction": {"about": "That bond's reaction with the neutral reagent, between separate molecules in the continuum with no explicit water, each at 1 mol/L but for water, which is pure. Against eight measured equilibria, ωB97M-V's net reactions are 28 kJ/mol (109%) too favourable for the four in which HF replaces a borate's OH, and 6 (47%) off on average for the rest.", "smiles": "O + O[Si]12O[SiH]3O[SiH](O[SiH](O3)O1)O2 >> O[SiH]1O[SiH]2O[SiH](O1)O[Si](O)(O)O2", "free_energy_at_25_C_kJ_per_mol": {"ωB97M-V": -45.3, "PBE0-D3(BJ)": -48.8, "r²SCAN-D4": -52.0, "LC-ωPBE-D3(BJ)": -43.7, "CCSD(T)": -46.7, "ωB97M-V in C-PCM": -47.3}, "energy_without_thermal_terms_by_ωB97M-V_kJ_per_mol": -74.3}, "starts_in_the_search": 9377, "series": ["SiOH with three bridges to a siloxane cage, in which what changes is the cage", "SiR with three bridges to the cage Si₄O₆, in which what changes is the group R on the centre", "Si(OH)–O at a corner of the cage Si₄O₆, whose other corners bear H with each etchant"], "structures_ang": {"the separate cluster": ["O -0.024 -1.476 2.688", "Si -0.026 -0.721 1.277", "O 0.973 0.590 1.333", "Si 1.116 1.520 -0.035", "O 1.568 0.453 -1.224", "Si 0.613 -0.879 -1.489", "O -0.903 -0.265 -1.765", "Si -1.562 0.739 -0.619", "O -0.441 1.946 -0.420", "O -1.494 -0.132 0.792", "O 0.506 -1.619 -0.007", "H -0.549 -2.275 2.850", "H 2.018 2.651 0.117", "H 1.099 -1.751 -2.548", "H -2.894 1.219 -0.951"], "the reactants' complex": ["O -0.933 0.184 2.378", "Si -0.310 -0.814 1.311", "O -0.355 -2.388 1.799", "Si 0.256 -3.553 0.788", "O 1.808 -3.061 0.467", "Si 2.039 -1.539 -0.148", "O 1.089 -1.480 -1.507", "Si -0.522 -1.839 -1.351", "O -0.558 -3.337 -0.642", "O -1.072 -0.805 -0.171", "O 1.285 -0.529 0.933", "O 1.601 2.422 0.573", "O -2.031 1.796 -0.862", "O 0.508 2.136 -1.946", "O -0.964 2.645 1.587", "H -0.981 1.178 2.146", "H 0.162 -4.903 1.322", "H 3.434 -1.203 -0.389", "H -1.270 -1.753 -2.596", "H 1.292 2.360 -0.364", "H 1.731 1.494 0.835", "H -0.439 2.086 -1.684", "H -1.963 0.837 -0.686", "H 0.569 2.901 -2.537", "H -2.888 1.929 -1.295", "H -0.023 2.710 1.287", "H -1.466 2.528 0.750"], "saddle 1": ["O -1.601 -1.116 -2.454", "Si -1.352 -0.299 -1.075", "O -2.625 0.814 -1.220", "Si -2.903 1.962 -0.085", "O -3.046 1.143 1.356", "Si -1.818 0.088 1.729", "O -0.445 1.022 1.691", "Si -0.109 1.889 0.318", "O -1.470 2.798 0.051", "O -0.080 0.773 -0.903", "O -1.705 -0.919 0.428", "O 2.446 -0.211 -1.680", "O 2.838 0.059 1.067", "O 1.089 -1.953 1.711", "O 0.331 -1.889 -0.906", "H -1.027 -1.882 -2.602", "H -4.042 2.827 -0.362", "H -2.016 -0.604 2.994", "H 1.104 2.686 0.405", "H 1.156 -1.537 -1.300", "H 1.708 0.421 -1.763", "H 2.858 -0.019 0.087", "H 3.761 -0.033 1.349", "H 1.769 -1.246 1.580", "H 1.593 -2.743 1.956", "H 3.037 -0.040 -2.430", "H 0.550 -1.993 0.057"], "intermediate 1": ["O 1.123 -0.124 2.270", "Si 0.504 0.461 0.854", "O 2.044 1.212 0.422", "Si 2.351 1.989 -0.968", "O 1.976 0.908 -2.185", "Si 0.488 0.194 -2.058", "O -0.593 1.455 -2.012", "Si -0.372 2.646 -0.867", "O 1.182 3.172 -1.101", "O -0.391 1.867 0.575", "O 0.424 -0.487 -0.560", "O -1.094 -0.294 1.457", "O 0.457 -3.265 -0.185", "O -3.142 -0.001 -0.197", "O -1.014 -2.832 2.063", "H 2.067 0.068 2.374", "H 3.700 2.528 -1.108", "H 0.213 -0.754 -3.131", "H -1.359 3.714 -0.971", "H -1.068 -1.265 1.744", "H -1.872 -0.177 0.835", "H 0.510 -2.305 -0.383", "H 1.377 -3.548 -0.068", "H -3.725 0.720 0.089", "H -2.841 0.265 -1.081", "H -0.434 -3.131 1.317", "H -0.512 -3.014 2.873"], "saddle 2": ["O 1.594 0.745 -0.960", "Si 0.128 -0.047 -0.808", "O -0.636 -1.188 -1.812", "Si -2.262 -1.281 -1.979", "O -2.872 -1.216 -0.431", "Si -2.490 0.097 0.513", "O -2.952 1.411 -0.384", "Si -2.242 1.515 -1.892", "O -2.756 0.138 -2.683", "O -0.654 1.325 -1.646", "O -0.847 0.126 0.590", "O 1.083 -1.381 -0.075", "O 2.434 -0.968 1.893", "O 3.880 0.784 0.564", "O 0.531 0.481 3.010", "H 1.490 1.615 -1.373", "H -2.713 -2.461 -2.708", "H -3.122 0.054 1.827", "H -2.636 2.731 -2.599", "H 1.791 -1.202 0.954", "H 0.567 -2.192 0.045", "H 3.115 -0.322 1.534", "H 1.805 -0.427 2.462", "H 3.134 0.793 -0.082", "H 4.637 0.415 0.083", "H -0.047 0.387 2.220", "H 0.040 0.067 3.736"], "intermediate 2": ["O 1.073 0.741 -1.301", "Si -0.489 0.488 -0.503", "O -0.730 2.176 -0.436", "Si -1.161 2.967 0.929", "O -0.163 2.373 2.123", "Si -0.171 0.737 2.413", "O -1.759 0.364 2.701", "Si -2.807 0.772 1.464", "O -2.675 2.432 1.346", "O -2.150 0.172 0.114", "O 0.235 0.028 0.986", "O 2.203 -1.938 0.879", "O 0.849 -2.330 -3.094", "O 2.603 -1.177 -1.573", "O -0.799 -0.631 -1.714", "H 1.550 1.507 -0.951", "H -1.089 4.420 0.815", "H 0.710 0.354 3.511", "H -4.176 0.352 1.751", "H 2.548 -1.600 -0.652", "H 1.803 -2.815 0.993", "H 0.168 -1.761 -2.655", "H 0.605 -3.242 -2.875", "H 2.054 -1.763 -2.193", "H 1.977 -0.300 -1.469", "H 1.466 -1.297 1.003", "H -1.676 -1.030 -1.612"], "saddle 3": ["O 1.927 2.180 0.255", "Si 1.165 0.682 0.033", "O 2.393 -0.326 0.550", "Si 2.297 -1.429 1.756", "O 1.367 -0.706 2.930", "Si -0.166 -0.215 2.526", "O -0.898 -1.563 1.915", "Si -0.130 -2.260 0.601", "O 1.377 -2.675 1.179", "O 0.077 -1.063 -0.472", "O 0.023 0.842 1.274", "O -2.055 -0.341 -1.516", "O -2.511 1.600 0.162", "O -0.893 0.597 -3.634", "O 0.907 0.975 -1.582", "H 2.191 2.375 1.164", "H 3.596 -1.867 2.254", "H -0.892 0.367 3.648", "H -0.862 -3.435 0.130", "H -2.332 0.450 -0.943", "H -1.127 -0.676 -1.075", "H -1.652 1.541 0.628", "H -2.543 2.496 -0.208", "H -1.774 0.018 -2.421", "H -0.653 -0.085 -4.281", "H 1.279 1.835 -1.835", "H -0.113 0.684 -3.038"], "the products' complex": ["O -0.735 2.167 -1.058", "Si -0.371 0.798 -0.280", "O -1.544 0.505 0.836", "Si -1.479 0.444 2.477", "O -0.165 1.368 2.885", "Si 1.282 0.914 2.211", "O 1.495 -0.647 2.677", "Si 0.391 -1.812 3.097", "O -1.090 -1.083 2.940", "O 0.505 -3.119 2.156", "O 1.026 0.962 0.590", "O 0.252 2.651 -3.534", "O -0.284 -3.075 -0.363", "O -0.254 -0.490 -1.258", "O 0.221 -0.108 -3.811", "H -0.363 2.372 -1.954", "H -2.720 0.902 3.089", "H 2.396 1.762 2.615", "H 0.617 -2.220 4.484", "H -0.329 3.171 -4.113", "H 1.108 3.110 -3.554", "H -1.204 -3.374 -0.431", "H 0.208 -3.094 1.196", "H -0.289 -2.150 -0.710", "H -0.057 -0.381 -2.240", "H 0.300 0.873 -3.852", "H 1.084 -0.447 -4.096"], "saddle 4": ["O -1.423 2.855 -1.090", "Si -0.768 1.386 -0.778", "O -0.351 0.807 0.722", "Si -0.670 -0.696 1.305", "O -0.459 -1.709 -0.011", "Si -1.432 -1.429 -1.345", "O -2.970 -1.453 -0.772", "Si -3.338 -0.334 0.439", "O -2.267 -0.781 1.668", "O -2.926 1.108 -0.075", "O -1.066 0.106 -1.800", "O 0.822 1.786 -1.231", "O 2.237 -2.017 -0.739", "O 2.804 0.459 -0.355", "O 2.803 0.888 2.202", "H -2.372 2.836 -0.879", "H 0.198 -1.064 2.418", "H -1.195 -2.403 -2.404", "H -4.712 -0.568 0.899", "H 0.951 2.267 -2.061", "H 2.014 0.998 -0.744", "H 2.738 -2.630 -0.178", "H 1.305 -2.086 -0.440", "H 2.808 0.620 0.651", "H 2.608 -0.538 -0.503", "H 2.088 1.511 2.412", "H 2.572 0.079 2.689"]}, "run_times": ["search by a learned potential (OrbMol-v2) plus a model of solvation (27 atoms): 923 s on 32 vCPUs (AMD EPYC).", "convergence of saddles, with the descents to their ends, by B3LYP-D4 in C-PCM water, in PySCF, 4 runs (27 atoms): 875 to 1,193 s each on 16 vCPUs (AMD EPYC, Intel Xeon).", "relaxation of the lowest candidates by B3LYP-D4 in C-PCM water, in PySCF, 4 runs (27 atoms): 528 to 630 s each on 16 vCPUs (AMD EPYC, Intel Xeon).", "vibrations by B3LYP-D4 in C-PCM water, in PySCF, 8 runs (27 atoms): 662 to 1,158 s each on 32 vCPUs (AMD EPYC, Intel Xeon).", "search by a learned potential (OrbMol-v2) plus a model of solvation, 3 runs (12 to 18 atoms): 98 to 287 s each on 16 vCPUs (AMD EPYC).", "relaxation of the lowest candidates by B3LYP-D4 in C-PCM water, in PySCF, 2 runs (15 to 18 atoms): 135 to 273 s each on 8 vCPUs (AMD EPYC).", "vibrations by B3LYP-D4 in C-PCM water, in PySCF, 2 runs (15 to 18 atoms): 245 to 439 s each on 16 vCPUs (AMD EPYC).", "relaxation of the lowest candidates by B3LYP-D4 in C-PCM water, in PySCF, 2 runs (3 to 12 atoms): 17 to 133 s each on 4 vCPUs (AMD EPYC).", "vibrations by B3LYP-D4 in C-PCM water, in PySCF, 2 runs (3 to 12 atoms): 7 to 235 s each on 4 vCPUs (AMD EPYC, Intel Xeon).", "search by a learned potential (OrbMol-v2) plus a model of solvation (3 atoms): 10 s on 4 vCPUs (AMD EPYC).", "def2-TZVPD single points in PySCF, in four functionals in SMD water, and in ωB97M-V also in C-PCM and a vacuum, 8 runs (27 atoms): 713 to 974 s each on 8 vCPUs (AMD EPYC, Intel Xeon).", "def2-TZVPD single points in PySCF, in four functionals in SMD water, and in ωB97M-V also in C-PCM and a vacuum, 4 runs (3 to 18 atoms): 18 to 625 s each on 4 vCPUs (AMD EPYC, Intel Xeon)."]}